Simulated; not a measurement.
{"property": "adsorption energy", "adsorbate": "Si2Cl6", "adsorbate_name": "hexachlorodisilane", "adsorbate_formula": "Cl6Si2", "surface": "bare Ru(0001)", "series": ["Adsorption of Si2Cl6 on the close-packed faces of bare metals, changing the metal", "Adsorption of Si2Cl6 on the metals, nitrides and oxides that meet in selective deposition, changing the surface", "Adsorption of Si2Cl6 on Ru(0001), changing how the surface is ended"], "definition": "The energy of the slab with one adsorbate, less those of the relaxed clean slab and the free adsorbate, so that a negative one means binding. It has no zero-point, thermal or spin–orbit term.", "method": "Plane-wave PAW DFT, with a dipole correction and Gaussian smearing of 0.2 eV, extrapolated to none. r²SCAN+rVV10 relaxed the slabs at a cutoff of 570 eV with a shifted 2×2 mesh, and their energies are single points with a shifted 3×3 mesh. rev-vdW-DF2 and vdW-DF2 each relaxed the lowest structure and its references again, with no search of its own (so a looser form may be lower in it) and with the slab scaled to its own lattice, at 510 eV (570 for vdW-DF2). The free adsorbate is in a box, at Γ with 0.01 eV of smearing. The DFT code's cutoffs are the middle of a smooth edge, and its single points have its search for lower electronic states. The slab's runs have no spin.", "slab": "The slab was cut from the bulk crystal, with 4 atomic layers. The lowest 2 are held at the bulk's places. Its cell has 64 Ru, and one adsorbate on one side, which is 0.99 per nm².", "search": "The learned potential PET-MAD with D3 and another learned potential proposed poses from 240 starts and 48 further moves. DFT took a few steps in 10 trials, and went on to relax 5. The search was for the whole molecule, and didn't look for its reactions, whose products may lie much lower. Starts were put in contact, so a barrier may lie between the gas and a structure here.", "known_errors": "Against 16 measured energies of NH₃ and small organic molecules on Cu, Ag, Au and Pt, r²SCAN+rVV10 failed our check. It missed them by 0.22 eV on average (31% of their mean), always binding too strongly, and changes between like cases by 0.22 eV (42%). The other methods' errors in the energies were 11% in rev-vdW-DF2, 34% in vdW-DF2 and 55% in RPBE (4 cases). None of those adsorbates had Cl or Si. Against the RPA on its own structures, on Cu, Ru, Mo and TiN, r²SCAN+rVV10 bound molecules more strongly by 0.42 eV on average (44%, in 38 cases), and atoms and radicals by 0.45 eV (12%, in 17). rev-vdW-DF2 did so by 21% and 13%. In 70 random cases, two searches that were at least as thorough as this one differed by over 0.05 eV in five (by up to 1.2 eV, or about 50%), and in a sixth only one of them found a minimum with the molecule whole. So a lower structure is missed in a few per cent or more. In 25 cases, 1.3 to 2 times the area moved the energy by 0.02 eV on average (1%), and 0.19 at most. On ten metallic faces two more held layers moved CO's and O's energies by 0.06 eV on average (2%), and by 0.13 at most.", "adsorption_energy_eV": {"r²SCAN+rVV10": -0.93, "rev-vdW-DF2": -0.7, "vdW-DF2": -0.5}, "agreement": "The 3 functionals agree on the sign. They span 0.43 eV, or 46% of r²SCAN+rVV10's value.", "lower_product_from_another_start": {"about": "So in r²SCAN+rVV10 the whole adsorbate is at best metastable. The barrier to this wasn't calculated and may be high, and other products may lie lower.", "binding": "It is split into ClSi (bonded to the surface's Ru), 3 × Cl (bonded to the surface's Ru) and Cl2Si (bonded to the surface's Ru). Within the adsorbate 1 Si–Si and 3 Si–Cl bonds opened.", "energy_from_the_same_zero_eV": {"r²SCAN+rVV10": -6.68, "rev-vdW-DF2": -6.07, "vdW-DF2": -4.42}}, "log10_of_the_desorption_rate_per_s": {"about": "Only an estimate, which takes the binding energy for the barrier. Its prefactor of 1e16 per second is assumed, and could be off by two or three powers of ten. Each 0.1 eV of error in the energy is about another, and r²SCAN+rVV10 mostly binds too strongly, so the true rate is probably higher, and may lie outside the range. A reaction may come first.", "150 °C": {"r²SCAN+rVV10": 5, "range_over_the_functionals": [5, 10]}, "300 °C": {"r²SCAN+rVV10": 8, "range_over_the_functionals": [8, 12]}}, "in_r²SCAN+rVV10": {"geometry": {"about": "A bond here is a distance within 0.4 Å of the sum of two covalent radii, or 0.3 Å with H.", "binding": "2 of its Cl are each bonded to 1 Ru of the surface.", "bonds_to_the_surface": {"adsorbate Cl (which had bonds to 1 Si) to surface Ru": {"ang": [2.61, 2.61], "bond_index_ICOBI": [0.17, 0.17]}}, "height_of_its_lowest_Cl_over_the_outermost_Ru_ang": 2.64, "its_most_changed_bonds_free_and_adsorbed_ang": {"Si–Si": [[2.327, 2.371]], "Si–Cl": [[2.033, 2.07], [2.034, 2.07], [2.033, 2.037], [2.033, 2.037]]}, "largest_move_in_the_slab_but_for_H_ang": {"Ru": 0.05}, "shortest_distance_to_its_periodic_images_ang": 5.81}, "parts_of_the_energy_eV": {"straining_the_slab": 0.07, "straining_the_adsorbate": 0.15, "between_its_periodic_images_without_the_slab": -0.02, "joining_the_two_in_those_shapes": -1.13}, "rVV10's_term_within_the_whole_eV": -0.79, "bader_charges_e": {"net_on_the_adsorbate's_atoms": -0.1, "at_its_closest_bonds_before_and_after": {"adsorbate Cl (which had bonds to 1 Si)": [-0.76, -0.76], "surface Ru": [-0.06, 0.01]}}, "dipole_of_the_free_adsorbate_debye": 0.0, "work_function_clean_and_covered_eV": [5.15, 4.22], "d_band_centre_of_the_clean_site_from_the_fermi_level_eV": {"Ru": -1.59}, "other_relaxed_structures": [{"binding": "3 of its Cl are each bonded to 1 Ru of the surface.", "closest_bonds": ["adsorbate Cl (which had bonds to 1 Si) to surface Ru, 2.62 Å", "adsorbate Cl (which had bonds to 1 Si) to surface Ru, 2.63 Å"], "energy_from_the_same_zero_eV": -0.93}, {"binding": "3 of its Cl are each bonded to 1 Ru of the surface.", "closest_bonds": ["adsorbate Cl (which had bonds to 1 Si) to surface Ru, 2.64 Å", "adsorbate Cl (which had bonds to 1 Si) to surface Ru, 2.65 Å"], "energy_from_the_same_zero_eV": -0.9}], "structure": {"about": "In Å, from the slab's nearest atom, with z along the outward normal.", "cell_ang": [[10.788, 0.0, 0.0], [-5.394, 9.343, 0.0], [0.0, 0.0, 27.0]], "adsorbate": ["Si -3.25 0.31 3.91", "Cl -1.45 -2.67 2.59", "Si -1.22 -0.87 3.58", "Cl 0.23 0.22 2.59", "Cl -0.45 -1.32 5.41", "Cl -3.15 2.20 3.14", "Cl -4.84 -0.70 3.14", "Cl -3.51 0.46 5.92"], "nearest_atoms_of_the_slab": ["Ru 0.00 0.00 0.00", "Ru -1.36 -2.36 0.00", "Ru -5.40 -0.02 -0.04", "Ru -4.04 2.32 -0.04", "Ru -2.71 -4.71 -0.05", "Ru 1.36 2.34 -0.05", "Ru 2.72 -0.02 -0.05", "Ru 0.01 -4.71 -0.05", "Ru -1.35 2.34 -0.06", "Ru -4.06 -2.36 -0.06", "Ru 1.38 -2.37 -0.05"]}}, "as_the_other_functionals_relaxed_it": {"rev-vdW-DF2": {"lattice_longer_by_percent": 0.5, "bond_from_its_Cl_to_Ru_ang": 2.61}, "vdW-DF2": {"lattice_longer_by_percent": 3.6, "binding": "No atom of it is within bonding distance of the surface, and it has no ordinary hydrogen bond.", "distance_from_its_Cl_to_Ru_ang": 3.58}}, "orbital_levels_from_the_vacuum_eV": {"about": "An empty level within 1.2 eV of the vacuum is left out.", "r²SCAN+rVV10": {"free_adsorbate": {"highest_filled": -7.79, "lowest_empty": -1.72}}}, "runs_below": "They are those on the slab with its adsorbate, and any that ran out of memory. The references' had like inputs, and are left out with their warnings. The first steps were stopped after six on purpose, which the DFT code can call a failure.", "run_times": ["relaxations with a learned potential, and not DFT (72 atoms): 21 s on one shared H100.", "search for poses with the learned potential PET-MAD-S 1.6.0 and D3 (72 atoms): 1,051 s on 16 vCPUs (AMD EPYC).", "r²SCAN+rVV10 first steps from several poses in the DFT code, 3 runs (72 atoms): 433 to 938 s each on 8 vCPUs (AMD EPYC).", "r²SCAN+rVV10 relaxation, 5 runs (72 atoms): 92 to 322 s each on 8 vCPUs (AMD EPYC).", "r²SCAN+rVV10 single point, 5 runs (72 atoms): 392 to 906 s each on 8 vCPUs (AMD EPYC, Intel Xeon).", "rev-vdW-DF2 relaxation, 2 runs (72 atoms): 155 to 274 s each on 8 vCPUs (AMD EPYC).", "rev-vdW-DF2 single point, 2 runs (72 atoms): 107 to 120 s each on 8 vCPUs (AMD EPYC).", "vdW-DF2 relaxation, 2 runs (72 atoms): 575 to 665 s each on 8 vCPUs (AMD EPYC).", "vdW-DF2 single point, 2 runs (72 atoms): 186 to 314 s each on 8 vCPUs (AMD EPYC, Intel Xeon)."]}